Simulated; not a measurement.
{"formula": "Mn3Ge", "space_group": "P6_3/mmc", "property": "barrier to an atom's migration", "of": {"atom": "Mn", "mechanism": "vacancy", "path": "the easiest"}, "method": {"name": "r²SCAN in a supercell, on paths from nudged elastic bands in the learned potential PET-OMat", "program": "The DFT code, with UPET 0.3.1 and ASE 3.30 for the paths", "known_error": "For vacancies in eight pure metals in our tests, plain r²SCAN missed measured barriers by 0.12 eV on average."}, "notes": ["The barrier is the least energy, above the lowest form of one isolated vacancy, at which the hops that were found join into an endless path. The energy to make the vacancy, its binding to other defects, and zero-point motion are left out.", "The supercell has 48 atoms and repeats every 8.8 Å, with the crystal's lattice held. The vacancy is neutral, since the crystal is a metal.", "The potential's own figures and the size corrections come from structures that the learned potential PET-OMat relaxed and DFT didn't. The potential was trained on PBE.", "Only hops between Mn's own sites were tried, though in an alloy a path through another element's may be lower.", "Each energy has its own size correction, for the strain between the defect and its periodic copies, which the potential finds in a cell of 288 atoms.", "The search follows a limited number of forms and hops, and can miss a lower path.", "Fixed settings of the search for hops, unless a run says otherwise: BFGS relaxes the defect's forms to 0.015 eV/Å or for 150 steps, whichever comes first. Each hop is first relaxed halfway along, in up to 5 of the roomiest ways past the atoms in between. Only hops that may bear on a barrier, and a few more, get a band, by one of those ways. Another way gets one only if its middle lies below that band's top, so a lower way can be missed. A band starts with 5 to 9 images between its ends, and has springs of 1 eV/Å² and the improved tangent. FIRE moves it to 0.3 eV/Å or for 25 steps, and then, with its top image climbing and looser limits for the others, to 0.04 eV/Å or for 80 steps. A band that passes a resting place is split there. A top image that hasn't settled is then moved on its own, by BFGS. A hop is given up if its ends relax to other places, if over 0.12 eV/Å is left on its top image, or if an atom jumps over 2.2 Å between images. In a larger cell BFGS relaxes each form and saddle to 0.01 eV/Å or for 110 steps, with a saddle kept from moving along its band. Any band still running 120 minutes into the search is stopped, and so is any relaxation at 180 minutes.", "Fixed settings of DFT's correction of a hop: it takes up to 10 quasi-Newton steps, which start from the potential's force constants and move no atom over 0.2 Å. They end once the next is predicted to change the energy by under 0.02 eV, or 0.06 after the last that is allowed, and that change is added. A saddle whose first forces reach 0.15 eV/Å (rms) is also tested by a step off it, if any step is left.", "The remaining notes are on the crystal's structure and ground state.", "A real form can lie above another if it is made at high pressure or temperature. DFT can also misrank two forms, as r²SCAN puts rutile above anatase, and hcp Co above bcc.", "r²SCAN can give a metal moments that are too large, or that the real one lacks, and can choose the wrong order.", "r²SCAN's large moments on Mn made several metals' volumes over 5% too large in our tests."], "caution": "Some of these results are doubtful; see the notes after them.", "structure": {"cell": {"a": 5.35, "c": 4.41}, "sites": [["Mn", "6h", 0.8339, 0.6678, 0.25], ["Ge", "2c", "1/3", "2/3", 0.25]], "relaxed_in": "r²SCAN", "starting_structure": "a calculated one from the Materials Project"}, "values": {"barrier_eV": 0.71, "path_crosses_the_crystal": "along c", "hops_calculated_in_DFT": [{"between": "two Mn sites", "length_Å": 2.69, "saddle_above_the_lowest_form_eV": 0.71}], "neighbours_of_the_moving_atom": {"at_the_limiting_saddle": "4 Mn at 2.48 to 2.89 Å and 2 Ge at 2.50 Å", "nearest_other_atom_there": "Mn at 3.04 Å", "nearest_Mn_there_had_they_not_moved": "2.30 to 2.92 Å", "nearest_Mn_when_it_is_on_its_lattice_site": "8 at 2.68 Å"}, "size_correction_in_the_barrier_eV": 0.04, "by_the_learned_potential_alone": {"barrier_eV": 0.6, "energies_along_the_limiting_hop_without_size_correction_eV": [0.0, 0.18, 0.46, 0.56, 0.45, 0.19, 0.0], "limiting_hop_bows_by_Å": 0.1}}, "ground_state": {"method": "r²SCAN", "program": "dft", "energy_above_hull_meV_per_atom": 36, "magnetic_order": "ferrimagnetic"}, "notes_on_the_results": {"notes": ["The supercell's net moment is 29.7 μB with the vacancy at rest, and 30.2 at the saddle, where the moving Mn has 3.7. Each was started from one pattern of spins, and other states of the spins or orbitals, which weren't searched, could shift the barrier. Hops that differ only in the spins of their two sites count as one, so another of them may be lower.", "On the potential's vacancy and saddle, r²SCAN found forces of 0.35 eV/Å (rms). Relaxing them in r²SCAN moved atoms by up to 0.35 Å. That took 3 steps for the vacancy and 5 steps for the saddle.", "Of 5 candidate hops, the potential has a finished band for 3. With no correction for the cell's size, it has the limiting hop's top at 0.56 eV. The lowest hops that this calculation left to the potential are one of 2.67 Å along a, with its top at 0.45 eV; one of 2.68 Å along a, at 0.92 eV. Those with no finished band include one of 3.79 Å, whose roughly relaxed middle lies at 2.20 eV.", "Joining hops into one network in all three directions takes 1.10 eV, by a calculation that rests partly on structures which only the potential relaxed.", "For such a defect a potential can be much farther from DFT than for a simple ion in a salt. To the potential this lattice is stretched, with a mean tension of 13.2 GPa, which can shift its own values. PET-OMat takes no spins as input, and learned mostly from parallel ones.", "In the supercell the potential has 0.56 eV for the saddle that limits its own easiest path, and on the same structures, with no atom moved, a second potential, MACE-MPA-0, has 0.54 eV.", "The remaining notes are on the crystal's structure and ground state.", "Another structure of this formula, one from our own calculations in space group I4/mmm, lies 29 meV per atom below the crystal.", "A non-collinear magnetic order, of which none was calculated, is likely to be lower.", "In its magnetic order, a distortion strains the crystal by up to 0.6% and shifts atoms by up to 0.06 Å, which is averaged out in the structure that is given."]}, "run_times": {"this_property": ["The learned potential PET-OMat, relaxations and nudged elastic bands for a vacancy's hops, then single points of the smaller cell in MACE-MPA-0 (47 atoms, at least 3 paths, minima and saddles relaxed again with 287 atoms): 56 s on 16 vCPUs (AMD EPYC).", "The learned potential PET-OMat, finite-difference Hessian to precondition DFT's steps, 2 runs (47 atoms): 18 to 19 s each on 4 vCPUs (Intel Xeon).", "r²SCAN single point, 11 runs (47 atoms, 5×5×5 k-mesh, spin-polarised): 3.1 to 6.8 min each on 16 vCPUs (AMD EPYC), summing to 56 min.", "Together these used 15 vCPU-hours."]}}